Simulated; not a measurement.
{"formula": "La3Ga5GeO14", "space_group": "P321", "property": "electric field gradients and quadrupole couplings", "method": {"name": "r²SCAN", "program": "dft", "known_error": "In our tests on 74 crystals, 83 quadrupole couplings of various elements lay typically 10% from the measured ones, and within 25% four times in five, though small ones can be far off."}, "notes": ["The gradients are for atoms at rest. Vzz is the tensor's principal value of largest size. A coupling is the size of eQVzz/h, for the isotope's tabulated quadrupole moment Q (Stone, IAEA, INDC(NDS)-0833, 2021). A site's number counts its element's sites in the structure's order.", "The remaining notes are on the crystal's structure and ground state.", "The gap in r²SCAN is typically 20 to 30% too narrow, by our tests."], "caution": "Some of these results are doubtful; see the notes after them.", "structure": {"cell": {"a": 8.234, "c": 5.067}, "sites": [["La", "3e", 0.4231, 0, 0], ["Ga", "2d", "1/3", "2/3", 0.4692], ["Ga", "3f", 0.7635, 0, 0.5], ["Ge", "1a", 0, 0, 0], ["O", "2d", "1/3", "2/3", 0.8245], ["O", "6g", 0.0785, 0.2122, 0.7731], ["O", "6g", 0.1491, 0.6946, 0.3064]], "relaxed_in": "r²SCAN", "starting_structure": "a guess, made by putting other elements into another crystal's structure, and relaxing or resizing it with learned potentials"}, "values": {"sites": {"La": {"Vzz_1e21_V_per_m2": 12.7, "asymmetry": 0.92, "isotope": "139La", "quadrupole_coupling_size_MHz": 63.3, "highest_NQR_line_MHz": 12.3}, "Ga1": {"Vzz_1e21_V_per_m2": -4.94, "asymmetry": 0.0, "Vzz_axis": "along c (towards a neighbouring O)", "isotope": "69Ga", "quadrupole_coupling_size_MHz": 20.4, "highest_NQR_line_MHz": 10.2}, "Ga2": {"Vzz_1e21_V_per_m2": -6.65, "asymmetry": 0.19, "Vzz_axis": "at 27° to its shortest bond (to O)", "isotope": "69Ga", "quadrupole_coupling_size_MHz": 27.5, "highest_NQR_line_MHz": 13.8}, "Ge": {"Vzz_1e21_V_per_m2": -2.33, "asymmetry": 0.0, "isotope": "73Ge", "quadrupole_coupling_size_MHz": 11.1, "highest_NQR_line_MHz": 1.84}, "O1": {"Vzz_1e21_V_per_m2": 5.74, "asymmetry": 0.0, "isotope": "17O", "quadrupole_coupling_size_MHz": 3.55, "highest_NQR_line_MHz": 1.07}, "O2": {"Vzz_1e21_V_per_m2": 7.27, "asymmetry": 0.83, "isotope": "17O", "quadrupole_coupling_size_MHz": 4.5, "highest_NQR_line_MHz": 1.22}, "O3": {"Vzz_1e21_V_per_m2": 4.55, "asymmetry": 0.83, "isotope": "17O", "quadrupole_coupling_size_MHz": 2.82, "highest_NQR_line_MHz": 0.765}}}, "ground_state": {"method": "r²SCAN", "program": "dft", "energy_above_hull_meV_per_atom": 0, "magnetic_order": "none"}, "notes_on_the_results": {"notes": ["By Löwdin's projections, Ga1's p orbital along the axis of Vzz holds 0.47 electrons, and the two across it 0.44 each on average; Ga2's p orbital along the axis of Vzz holds 0.45 electrons, and the two across it 0.42 each on average. These counts move charge from anions to cations, so they compare only between sites with like neighbours, and to about 0.03 electron. In our tests an imbalance of under 0.2 electron followed the gradient poorly.", "Where the asymmetry is near 1, Vzz's sign and axis say little."]}, "run_times": {"this_property": ["r²SCAN single point with electric field gradients (23 atoms, 180 k-points): 58 s on 4 vCPUs (AMD EPYC).", "r²SCAN single point (23 atoms, 180 k-points): 75 s on 4 vCPUs (AMD EPYC).", "Together these used 8.9 vCPU-minutes."]}}